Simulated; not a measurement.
{"formula": "MgSO4·5H2O", "space_group": "P-1", "property": "electric field gradients and quadrupole couplings", "method": {"name": "r²SCAN+rVV10", "program": "dft", "known_error": "In our tests on 74 crystals, 83 quadrupole couplings of various elements lay typically 10% from the measured ones, and within 25% four times in five, though small ones can be far off."}, "notes": ["The gradients are for atoms at rest. Vzz is the tensor's principal value of largest size. A coupling is the size of eQVzz/h, for the isotope's tabulated quadrupole moment Q (Stone, IAEA, INDC(NDS)-0833, 2021). A site's number counts its element's sites in the structure's order.", "Our tests had no ²H. Where water or a CH₃, NH₃ or NH₄ group turns, a measured coupling is an average, and can be far smaller.", "The remaining notes are on the crystal's structure and ground state.", "The gap in r²SCAN+rVV10 is typically 20 to 30% too narrow, by our tests."], "caution": "Some of these results are doubtful; see the notes after them.", "values": {"sites": {"Mg1": {"Vzz_1e21_V_per_m2": 1.3, "asymmetry": 0.5, "Vzz_axis": "towards a neighbouring O", "isotope": "25Mg", "quadrupole_coupling_size_MHz": 6.27, "highest_NQR_line_MHz": 1.8}, "Mg2": {"Vzz_1e21_V_per_m2": 1.4, "asymmetry": 0.44, "Vzz_axis": "towards a neighbouring O", "isotope": "25Mg", "quadrupole_coupling_size_MHz": 6.73, "highest_NQR_line_MHz": 1.95}, "H1": {"Vzz_1e21_V_per_m2": 3.35, "asymmetry": 0.15, "isotope": "2H", "quadrupole_coupling_size_MHz": 0.232, "highest_NQR_line_MHz": 0.183}, "H2": {"Vzz_1e21_V_per_m2": 3.96, "asymmetry": 0.11, "isotope": "2H", "quadrupole_coupling_size_MHz": 0.274, "highest_NQR_line_MHz": 0.213}, "H3": {"Vzz_1e21_V_per_m2": 3.53, "asymmetry": 0.15, "isotope": "2H", "quadrupole_coupling_size_MHz": 0.244, "highest_NQR_line_MHz": 0.192}, "H4": {"Vzz_1e21_V_per_m2": 3.36, "asymmetry": 0.14, "isotope": "2H", "quadrupole_coupling_size_MHz": 0.232, "highest_NQR_line_MHz": 0.182}, "H5": {"Vzz_1e21_V_per_m2": 3.66, "asymmetry": 0.12, "isotope": "2H", "quadrupole_coupling_size_MHz": 0.253, "highest_NQR_line_MHz": 0.198}, "H6": {"Vzz_1e21_V_per_m2": 3.71, "asymmetry": 0.12, "isotope": "2H", "quadrupole_coupling_size_MHz": 0.256, "highest_NQR_line_MHz": 0.2}, "H7": {"Vzz_1e21_V_per_m2": 3.86, "asymmetry": 0.1, "isotope": "2H", "quadrupole_coupling_size_MHz": 0.267, "highest_NQR_line_MHz": 0.207}, "H8": {"Vzz_1e21_V_per_m2": 3.25, "asymmetry": 0.14, "isotope": "2H", "quadrupole_coupling_size_MHz": 0.225, "highest_NQR_line_MHz": 0.176}, "H9": {"Vzz_1e21_V_per_m2": 3.52, "asymmetry": 0.14, "isotope": "2H", "quadrupole_coupling_size_MHz": 0.243, "highest_NQR_line_MHz": 0.191}, "H10": {"Vzz_1e21_V_per_m2": 3.44, "asymmetry": 0.14, "isotope": "2H", "quadrupole_coupling_size_MHz": 0.238, "highest_NQR_line_MHz": 0.187}, "S": {"Vzz_1e21_V_per_m2": 0.77, "asymmetry": 0.79, "isotope": "33S", "quadrupole_coupling_size_MHz": 1.3, "highest_NQR_line_MHz": 0.713}, "O1": {"Vzz_1e21_V_per_m2": -14.2, "asymmetry": 0.7, "isotope": "17O", "quadrupole_coupling_size_MHz": 8.78, "highest_NQR_line_MHz": 2.44}, "O2": {"Vzz_1e21_V_per_m2": -13.7, "asymmetry": 0.77, "isotope": "17O", "quadrupole_coupling_size_MHz": 8.46, "highest_NQR_line_MHz": 2.33}, "O3": {"Vzz_1e21_V_per_m2": 13.7, "asymmetry": 0.1, "isotope": "17O", "quadrupole_coupling_size_MHz": 8.46, "highest_NQR_line_MHz": 2.53}, "O4": {"Vzz_1e21_V_per_m2": -14.0, "asymmetry": 0.77, "isotope": "17O", "quadrupole_coupling_size_MHz": 8.65, "highest_NQR_line_MHz": 2.38}, "O5": {"Vzz_1e21_V_per_m2": 13.8, "asymmetry": 0.08, "isotope": "17O", "quadrupole_coupling_size_MHz": 8.53, "highest_NQR_line_MHz": 2.55}, "O6": {"Vzz_1e21_V_per_m2": -14.4, "asymmetry": 0.73, "isotope": "17O", "quadrupole_coupling_size_MHz": 8.9, "highest_NQR_line_MHz": 2.46}, "O7": {"Vzz_1e21_V_per_m2": -13.8, "asymmetry": 0.8, "isotope": "17O", "quadrupole_coupling_size_MHz": 8.52, "highest_NQR_line_MHz": 2.33}, "O8": {"Vzz_1e21_V_per_m2": 13.5, "asymmetry": 0.15, "isotope": "17O", "quadrupole_coupling_size_MHz": 8.37, "highest_NQR_line_MHz": 2.5}, "O9": {"Vzz_1e21_V_per_m2": 13.5, "asymmetry": 0.09, "isotope": "17O", "quadrupole_coupling_size_MHz": 8.35, "highest_NQR_line_MHz": 2.5}}}, "structure": {"cell": {"a": 6.019, "b": 6.198, "c": 10.291, "alpha": 75.87, "beta": 81.72, "gamma": 70.39}, "sites": [["Mg", "1a", 0, 0, 0], ["Mg", "1g", 0, 0.5, 0.5], ["H", "2i", 0.097, 0.32, 0.1013], ["H", "2i", 0.1208, 0.1528, 0.708], ["H", "2i", 0.179, 0.6276, 0.8784], ["H", "2i", 0.2205, 0.7988, 0.51], ["H", "2i", 0.2647, 0.6067, 0.6446], ["H", "2i", 0.275, 0.1235, 0.3645], ["H", "2i", 0.2583, 0.9388, 0.2911], ["H", "2i", 0.3607, 0.1472, 0.6264], ["H", "2i", 0.3649, 0.1683, 0.8716], ["H", "2i", 0.4453, 0.8915, 0.8905], ["S", "2i", 0.344, 0.5342, 0.2103], ["O", "2i", 0.0321, 0.7381, 0.9069], ["O", "2i", 0.1535, 0.6884, 0.5751], ["O", "2i", 0.1743, 0.7723, 0.1686], ["O", "2i", 0.1896, 0.1931, 0.6179], ["O", "2i", 0.2751, 0.4346, 0.3503], ["O", "2i", 0.3123, 0.0302, 0.9029], ["O", "2i", 0.3327, 0.9568, 0.3639], ["O", "2i", 0.3454, 0.381, 0.1208], ["O", "2i", 0.4166, 0.4437, 0.7946]], "relaxed_in": "r²SCAN+rVV10", "starting_structure": "a measured one from the Crystallography Open Database"}, "ground_state": {"method": "r²SCAN+rVV10", "program": "dft", "energy_above_hull_meV_per_atom": 0, "magnetic_order": "none"}, "notes_on_the_results": {"notes": ["Where the asymmetry is near 1, Vzz's sign and axis say little.", "The remaining notes are on the crystal's structure and ground state.", "Learned potentials relaxed some other structures of this formula and put them higher, and DFT didn't calculate them, so one may still be lower."]}, "run_times": {"this_property": ["r²SCAN+rVV10 single point with electric field gradients (42 atoms, 126 k-points): 16 s on 16 vCPUs (AMD EPYC)."]}}